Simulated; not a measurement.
{"formula": "CuMnIrO6", "space_group": "C2/c", "property": "refractive index and optical absorption", "method": {"name": "r²SCAN+U by independent particles, moved to HSE06's gap, without excitons, local fields, phonons or spin–orbit coupling", "program": "dft", "known_error": "We have no test on magnets, and in our tests on 54 other crystals with direct gaps over 1.2 eV, it missed the refractive index measured below the gap by 3% on average."}, "notes": ["Spin–orbit coupling, which is left out, may change the gap and this spectrum.", "The onsets share the error of HSE06's gap. In our tests on 44 magnetic insulators of 3d metals, HSE06 missed the measured gap, mostly an edge of absorption, by 0.7 eV on average, and was usually too wide.", "The remaining notes are on the crystal's structure and ground state.", "r²SCAN binds monovalent Cu in oxides too weakly against divalent Cu and the metal, by about 0.1 eV for each Cu atom in our test against measurement. So it makes Cu₂O unstable against CuO and Cu, though the real one is stable.", "The magnetic orders were compared without spin–orbit coupling, which is strong on Ir, and can change which is lowest.", "r²SCAN+U can choose the wrong magnetic order, or give one to a crystal that really has none."], "caution": "Some of these results are doubtful; see the notes after them.", "values": {"refractive_index_at_long_wavelengths": 3.8, "electronic_permittivity": 14.4, "refractive_index_at_589_nm": 4.17, "refractive_index_at_589_nm_by_polarisation": {"at 19° from c": 3.68, "along b": 4.63, "at 17° from a": 4.18}, "birefringence_at_long_wavelengths": 0.368, "birefringence_at_589_nm": 0.948, "abbe_number": null, "onset_of_direct_absorption_at_1_per_μm_eV": 1.5, "onset_above_band_gap_eV": 0.02, "onset_of_direct_absorption_at_10_per_μm_eV": 1.55, "direct_absorption_at_589_nm_per_μm": 64, "efficiency_of_an_ideal_solar_cell_0.5_μm_thick_by_direct_absorption_percent": 31.4}, "structure": {"cell": {"a": 4.896, "b": 8.589, "c": 8.676, "beta": 91.66}, "sites": [["Cu", "4a", 0, 0, 0], ["Mn", "4e", 0, 0.3221, 0.25], ["Ir", "4e", 0, 0.6572, 0.25], ["O", "8f", 0.1582, 0.4881, 0.3692], ["O", "8f", 0.1742, 0.1679, 0.3716], ["O", "8f", 0.1845, 0.1859, 0.8683]], "relaxed_in": "r²SCAN+U (U = 1.7 eV on Mn)", "starting_structure": "a calculated one from the Alexandria database"}, "ground_state": {"method": "r²SCAN+U", "program": "dft", "energy_above_hull_meV_per_atom": 79, "magnetic_order": "antiferromagnetic", "kind_of_order_is_decided_in_this_method": false}, "notes_on_the_results": {"notes": ["Every transition is moved up by 1.20 eV, which makes the least direct gap 1.50 eV, as in HSE06. The band gap in HSE06 is 1.48 eV, and without phonons nothing is absorbed between the two.", "The transition across r²SCAN+U's least direct gap is weak: its Kane energy 2|p|²/m is 0.03 eV, as a mean over polarisations. No transition at that point up to 3.0 eV higher has a mean Kane energy of 1 eV. But absorption is strong just above that gap, so the transition across the least direct gap doesn't describe the edge.", "The polarisations' onsets lie close together: their spread, from where one reaches 1 per μm to where all do, is 0.03 eV.", "Up to 9 eV, the mean ε₂, smoothed by 0.1 eV, has peaks of 26 at 2.0 eV and 7.1 at 4.4 eV.", "Light of 589 nm lies above the direct gap, so the index there is the real part of a complex one, which we haven't tested and which can change fast with the wavelength. The mean index doesn't rise from 656 nm to 486, where it is 5.39 and 2.71, so it has no Abbe number.", "Sunlight (AM1.5G) offers 29.6 mA/cm² above the band gap of 1.48 eV, of which a film 500 nm thick on a mirror, with no reflection at its front, absorbs 28.8. With only the radiative loss of a perfect absorber with that gap, a film's efficiency would be 31.4%. That is as uncertain as the absorption near the edge.", "The shift exceeds the gap that it corrects, so the strength of the absorption near the edge is uncertain. Where that absorption is strong, the index is uncertain too, even at long wavelengths. In a magnet one shift for all transitions is crude, and those within an ion's own shell, which colour many such crystals, are missing. If p, d or f levels of Ir form a band edge, spin–orbit coupling mixes them, which can brighten a weak or forbidden transition, though not one that parity forbids.", "HSE06 can hold up moments and open a false gap in a compound of a 4d or 5d metal that is really a metal, as many ruthenates and molybdates are.", "The remaining notes are on the crystal's structure and ground state.", "The crystal's relaxation began in space group P-31c with 18 atoms in the primitive cell, and didn't keep that symmetry.", "The magnetic order is undecided, since the states that were compared may fill their orbitals differently.", "The ground state's band edges weren't searched for again with spin–orbit coupling, so its gap with that may be too wide.", "The crystal has moments on Cu and Ir, which have no U, and in our tests on such compounds so narrow a gap in r²SCAN+U was typically a seventh of HSE06's."]}, "run_times": {"this_property": ["HSE06 single point with band energies (36 atoms, 24 k-points, bands at 8 k-points, spin-polarised): 1.7 min on 16 vCPUs (AMD EPYC).", "r²SCAN+U single point with independent-particle optics (36 atoms, 300 k-points, 302 bands, k·p interpolation between the k-points, spin-polarised): 6.5 min on 16 vCPUs (AMD EPYC).", "r²SCAN+U single point with independent-particle optics (36 atoms, 300 k-points, 1 k-point for the optics, 81 empty bands, spin-polarised): 2.2 min on 16 vCPUs (AMD EPYC).", "Together these used 2.8 vCPU-hours."]}}